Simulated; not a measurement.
{"title": "SiF₄ leaving (*Ge)SiF₃, with a neighbour's F, on Si₀.₅Ge₀.₅(100)-(2×1), with one F on each dimer atom (after 2 F₂), at site 4", "sort": "elimination of a saturated product", "process": "chemical etching, by neutral molecules or atoms in a vacuum, with no ions, light or solvent", "equation": "(*Ge)SiF₃ + *Ge–F → *Ge + *Ge + SiF₄(g)", "notation": "A star marks an atom that is bound to the rest of the solid, a dot a dangling bond, and (g) one molecule or atom in the gas.", "surface": "Si₀.₅Ge₀.₅(100)-(2×1), with one F on each dimer atom. It was made from the H-ended face, with F in place of each H. The surface had already been through (*Ge)₂(*GeF)SiF + F₂(g) → (*Ge)₂SiF₂ + *GeF₂. Then came (*Ge)₂SiF₂ + F₂(g) → (*Ge)SiF₃ + *GeF. Each earlier step gave the lowest such product that a search found, whatever its barrier.", "series": [{"series": "A surface atom takes a neighbour's end group (the atom's end groups: F₃; the atom's bonds to the solid: 1; the earlier steps: 2 × F₂; the group that moves: F)", "what_changes": "the surface and its site", "here": "Si₀.₅Ge₀.₅(100)-(2×1), with one F on each dimer atom; site 4; (*Ge)SiF₃"}, {"series": "A surface atom takes a neighbour's end group (the surface: Si₀.₅Ge₀.₅(100)-(2×1), with one X on each dimer atom; the site: atom 53, (*Ge)SiX₃; the atom's end groups: X₃; the atom's bonds to the solid: 1; the earlier steps: 2 × X₂; the group that moves: X)", "what_changes": "the halogen X", "here": "F"}], "method": {"slab": "The slab was cut from the bulk crystal, with 7 atomic layers and an H-capped back. The lowest 2 layers and their H are held. For this record DFT relaxed all but the 32 held atoms of the slab's 84 (Ge₂₈Si₂₈H₁₆F₁₂), in a periodic cell of 11.07 by 11.07 Å at 90° (1.22 nm²) that is 25 Å high.", "dft": "Plane-wave PAW DFT, with a cutoff of 570 eV (around which the plane waves fade out), a 2×2 mesh of k-points shifted from Γ by 0.5 and 0.5 of a step, Gaussian smearing of 0.01 eV and a dipole correction. Each gas is one molecule in a box, at the same cutoff. Structures were converged on r²SCAN+rVV10's own forces, to 0.03 eV/Å unless a doubt says otherwise, by our optimiser, in which a learned potential only chooses the next point. Each energy is then a single point with a search for lower electronic states, magnetic ones included. The values in HSE06-D3(BJ), rev-vdW-DF2 and RPBE are such single points on r²SCAN+rVV10's structures, and not those methods' own minima or saddles. RPBE has no dispersion term, so can put a state that dispersion binds, as it does a large adsorbed molecule, far too high.", "search": "Paths were searched with the potential PET-MAD (PET-MAD-S 1.6, learned from r²SCAN without spin), with D3(BJ) added. From 2 choices of reacting atoms it relaxed 96 poses with the bonds half made, tried to climb from 2 of them to saddles, and drove the bonds from 10 other starts, and found 12 paths, repeats included. 5 of the lowest paths were then tried in DFT. The record gives the lowest, preferring those without side reactions. Each saddle has a negative curvature in DFT, and was followed down on both sides. A lower path, or another reaction altogether, may exist. Beside those counts, a second search from 22 new starts, with another learned potential, offered DFT two further paths. The path that is given came from it. The lowest product was also sought by a second search, from new starts.", "clusters": "A value “on a cluster” is the slab's in HSE06-D3(BJ), plus the named method's less HSE06-D3(BJ)'s on H18F4Ge7Si5, which is cut from each structure around the reacting atoms, with H on its 18 cut bonds. A gas is its own cluster. Those runs are the DFT code's, all-electron and scalar-relativistic, with the functionals in x2c-TZVPPall with added diffuse functions, and with no counterpoise correction. Whatever the cluster leaves out, such as most of a molecule's binding by dispersion, stays the hybrid's. As a test of the cut, the change from r²SCAN+rVV10 to HSE06-D3(BJ) in the barrier differs by 0.03 eV between cluster and slab, or 4% of that value.", "zero_point_terms": "They are harmonic, from the vibrations of 13 atoms at and around the reacting bonds, with all the others held."}, "known_errors": ["Against seven measured activation energies of eliminations from silanes, halodisilanes and germanes in the gas, r²SCAN+rVV10 with zero-point terms was off by 0.18 eV on average (8%), and missed our mark on the changes between like reactions (0.28 eV off, or about 100% of their mean size). On those molecules ωB97M-V (7%) and CCSD(T) (5%) met our marks. Taking SiF₂, SiCl₂, GeCl₂ or GeBr₂ out of a whole dimer on a perfect (100) terrace needed about twice the energy that their measured desorption temperatures imply (2.1 eV or 93% more, for an assumed prefactor of 10¹⁴ per second), which missed our mark, so a real face probably loses them by another route.", "In a random 44 steps with a whole barrier, a harder search from another seed moved that by a mean 0.04 eV (3%), and lowered no highest saddle by over 0.05 eV, but in two it found only a barrier 0.3 or 0.5 eV (5 or 48%) higher. Of eight with a partial or stray path, it lowered one by 1.05 eV (75% of those barriers' mean). Of 11 with no barrier, it gave a saddle in one. ", "Energies are electronic ones, extrapolated to no smearing, with no zero-point, thermal or entropy terms and no spin–orbit coupling. They hold for this slab and coverage, and the slab's size wasn't varied for this case.", "A surface that earlier steps prepared may not be in its lowest form. ", "The earlier steps leave the group in a pit, where its neighbours' new atoms can press on it, and its leaving relieves that strain. "], "doubts": ["The alloy is one random arrangement, with each layer half Ge and every dimer Si–Ge, whereas Ge gathers at a real face."], "reacting_bonds": {"mechanism_searched": "The reacting Si atom takes F from a nearby atom, and leaves. The two atoms that lose a bond are free to join.", "site_and_mechanism": "from a nearby atom", "bonds_to_form": ["Si53–F84"], "bonds_to_break": ["Ge45–F84", "Si53–Ge46"], "pairs_that_the_search_drew_together": ["Ge45–Ge46"]}, "outcome": "One saddle was found on the path.", "values": [{"quantity": "barrier", "definition": "The energy of the saddle less that of the surface before the step.", "eV": {"r²SCAN+rVV10": 0.6, "HSE06-D3(BJ)": 0.64, "rev-vdW-DF2": 0.51, "RPBE": 0.48, "ωB97M-V on a cluster": 0.65}, "agreement": "The slab's 3 methods with dispersion span 0.13 eV, or 22% of r²SCAN+rVV10's value.", "zero_point_term_to_add_eV": {"r²SCAN+rVV10": -0.01}}, {"quantity": "reverse barrier", "definition": "The energy of the saddle less that of the path's end.", "eV": {"r²SCAN+rVV10": 1.32, "HSE06-D3(BJ)": 1.36, "rev-vdW-DF2": 1.51, "RPBE": 1.84, "ωB97M-V on a cluster": 1.12}, "agreement": "The slab's 3 methods with dispersion span 0.19 eV, or 14% of r²SCAN+rVV10's value.", "zero_point_term_to_add_eV": {"r²SCAN+rVV10": -0.01}}, {"quantity": "reaction energy", "definition": "The energy of the products apart less that of the surface before the step. It's negative where the step releases energy. The surface after is the lowest of 2 relaxed forms.", "eV": {"r²SCAN+rVV10": -0.21, "HSE06-D3(BJ)": -0.3, "rev-vdW-DF2": -0.65, "RPBE": -1.62, "ωB97M-V on a cluster": -0.03}, "agreement": "The slab's 3 methods with dispersion agree on the sign, and span 0.44 eV, or 210% of r²SCAN+rVV10's value. RPBE, without dispersion, has the same sign as r²SCAN+rVV10.", "zero_point_term_to_add_eV": {"r²SCAN+rVV10": -0.02}}, {"quantity": "reaction energy before anything leaves", "definition": "The energy of the path's end less that of the surface before the step.", "eV": {"r²SCAN+rVV10": -0.72, "HSE06-D3(BJ)": -0.73, "rev-vdW-DF2": -1.01, "RPBE": -1.36, "ωB97M-V on a cluster": -0.47}, "agreement": "The slab's 3 methods with dispersion agree on the sign, and span 0.29 eV, or 40% of r²SCAN+rVV10's value. RPBE, without dispersion, has the same sign as r²SCAN+rVV10.", "zero_point_term_to_add_eV": {"r²SCAN+rVV10": 0.0}}, {"quantity": "desorption energy of what leaves", "definition": "The energy of the products apart less that of the path's end. It includes the surface's relaxation afterwards, and no barrier to it was searched for.", "eV": {"r²SCAN+rVV10": 0.51, "HSE06-D3(BJ)": 0.43, "rev-vdW-DF2": 0.36, "RPBE": -0.27, "ωB97M-V on a cluster": 0.44}, "agreement": "The slab's 3 methods with dispersion agree on the sign, and span 0.15 eV, or 29% of r²SCAN+rVV10's value. RPBE, without dispersion, has the opposite sign to r²SCAN+rVV10.", "zero_point_term_to_add_eV": {"r²SCAN+rVV10": -0.02}}], "rate_constants": {"about": "log₁₀ of rates in s⁻¹ over one saddle at one site, by harmonic transition-state theory. Each takes its method's energies, and r²SCAN+rVV10's quantum vibrations of the atoms that the zero-point terms cover, with those under 50 cm⁻¹ raised to that. The spread is that of the methods with dispersion. It isn't the whole error, since tunnelling, other paths, anharmonic motion and the other atoms' entropy are left out. None is given where a barrier is too low for the theory, or from a molecule that the method binds by under 3kT. They haven't been checked against measurements, and aren't rates of growth or etching.", "tables": [{"of": "From the surface before the step over the saddle.", "rates": [{"celsius": 25, "log10_per_second": {"r²SCAN+rVV10": 2.7, "HSE06-D3(BJ)": 2.1, "rev-vdW-DF2": 4.3, "RPBE": 4.7, "ωB97M-V on a cluster": 1.8}, "spread_in_decades": 2.5}, {"celsius": 250, "log10_per_second": {"r²SCAN+rVV10": 7.0, "HSE06-D3(BJ)": 6.7, "rev-vdW-DF2": 7.9, "RPBE": 8.2, "ωB97M-V on a cluster": 6.6}, "spread_in_decades": 1.3}, {"celsius": 600, "log10_per_second": {"r²SCAN+rVV10": 9.3, "HSE06-D3(BJ)": 9.1, "rev-vdW-DF2": 9.9, "RPBE": 10.0, "ωB97M-V on a cluster": 9.1}, "spread_in_decades": 0.8}]}, {"of": "Backwards from the path's end over the saddle.", "rates": [{"celsius": 25, "log10_per_second": {"r²SCAN+rVV10": -10.5, "HSE06-D3(BJ)": -11.3, "rev-vdW-DF2": -13.8, "RPBE": null, "ωB97M-V on a cluster": -7.1}, "spread_in_decades": 6.7}, {"celsius": 250, "log10_per_second": {"r²SCAN+rVV10": -1.1, "HSE06-D3(BJ)": -1.5, "rev-vdW-DF2": -2.9, "RPBE": null, "ωB97M-V on a cluster": 0.9}, "spread_in_decades": 3.8}, {"celsius": 600, "log10_per_second": {"r²SCAN+rVV10": 4.0, "HSE06-D3(BJ)": 3.7, "rev-vdW-DF2": 2.8, "RPBE": null, "ωB97M-V on a cluster": 5.1}, "spread_in_decades": 2.3}]}]}, "notes": ["A separate search over sites and conformers found no product of this equation alone that lies more than 0.05 eV below this path's."], "states": {"about": "All of these are r²SCAN+rVV10's, unless a key names another method. An atom's number is its place in the cell, and a bonded neighbour is any atom within about 1.3 times the sum of the covalent radii, which at a saddle can be a mere contact. Energies count from the surface before the step, with any arriving gas far away. An imaginary wavenumber is from DFT's curvature along a direction that the optimiser's model gave, so its size is a lower limit. Bader's charges are left out where their basins were doubtful, and on a slab with covalent bonds between like atoms, where their signs can mislead. Löwdin's are on another scale, and are too positive by the electrons that their orbitals miss, as their mean shows. A slab's gap and edges are those of the whole thin slab at its k-points, surface states and underside included, so they aren't the material's own. Those points omit Γ, so they can overstate even the slab's gap, and serve only to compare states. Where a molecule has no bound empty level, its LUMO is a state of its box. The dipole is the whole cell's, and is positive where its positive end is on top.", "in_order": [{"state": "the surface before the step", "is": "a minimum", "energy_eV": 0.0, "lengths_Å": {"Si53–F84": 2.43, "Ge45–F84": 1.82, "Si53–Ge46": 2.36, "Ge45–Ge46": 4.12}, "bonded_neighbours_Å": {"Ge45": "F84 1.82, Si37 2.38, Si40 2.44, Ge52 2.43", "Ge46": "Si53 2.36, Ge54 2.43, Ge33 2.44, Ge38 2.45", "Si53": "F83 1.56, F81 1.59, F77 1.59, Ge46 2.36", "F84": "Ge45 1.82"}, "loewdin_charges_e": {"Ge45": 0.45, "Ge46": -0.1, "Si53": 1.74, "F84": -0.47, "mean of all atoms": 0.04}, "gap_eV": {"r²SCAN+rVV10": 1.58, "HSE06-D3(BJ)": 2.01}, "band_edges_from_the_vacuum_eV": {"r²SCAN+rVV10": {"highest_filled": -7.2, "lowest_empty": -5.62}, "HSE06-D3(BJ)": {"highest_filled": -7.56, "lowest_empty": -5.55}}, "dipole_e_Å": -1.47}, {"state": "the path's start", "is": "a minimum", "energy_eV": 0.0, "lengths_Å": {"Si53–F84": 2.43, "Ge45–F84": 1.82, "Si53–Ge46": 2.36, "Ge45–Ge46": 4.13}}, {"state": "the saddle", "is": "a saddle", "energy_eV": 0.6, "lengths_Å": {"Si53–F84": 1.71, "Ge45–F84": 2.08, "Si53–Ge46": 2.66, "Ge45–Ge46": 4.08}, "angles_deg": {"Ge45–F84–Si53": 134, "Ge46–Si53–F84": 80}, "imaginary_wavenumber_per_cm": 66, "bonded_neighbours_Å": {"Ge45": "F84 2.08, Si37 2.38, Si40 2.42, Ge52 2.44", "Ge46": "Ge54 2.44, Ge38 2.46, Ge33 2.46, Si53 2.66", "Si53": "F83 1.58, F81 1.58, F77 1.59, F84 1.71, Ge46 2.66", "F84": "Si53 1.71, Ge45 2.08"}, "loewdin_charges_e": {"Ge45": 0.29, "Ge46": -0.15, "Si53": 1.92, "F84": -0.43, "mean of all atoms": 0.04}, "gap_eV": {"r²SCAN+rVV10": 1.4, "HSE06-D3(BJ)": 1.82}, "dipole_e_Å": -1.52}, {"state": "the path's end", "is": "a minimum", "energy_eV": -0.72, "lengths_Å": {"Si53–F84": 1.56, "Ge45–F84": 3.73, "Si53–Ge46": 4.18, "Ge45–Ge46": 2.97}, "bonded_neighbours_Å": {"Ge45": "Si37 2.42, Si40 2.46, Ge52 2.57, Ge46 2.97", "Ge46": "Ge38 2.45, Ge33 2.47, Ge54 2.58, Ge45 2.97", "Si53": "F83 1.55, F84 1.56, F81 1.57, F77 1.57", "F84": "Si53 1.56"}, "loewdin_charges_e": {"Ge45": -0.03, "Ge46": 0.04, "Si53": 2.14, "F84": -0.46, "mean of all atoms": 0.04}, "gap_eV": {"r²SCAN+rVV10": 0.74, "HSE06-D3(BJ)": 1.12}, "dipole_e_Å": -1.26}, {"state": "the surface after the step", "is": "a minimum", "lengths_Å": {"Ge45–Ge46": 2.97}, "bonded_neighbours_Å": {"Ge45": "Si37 2.43, Si40 2.46, Ge52 2.57, Ge46 2.97", "Ge46": "Ge38 2.46, Ge33 2.47, Ge54 2.59, Ge45 2.97"}, "loewdin_charges_e": {"Ge45": -0.02, "Ge46": 0.03, "mean of all atoms": 0.04}, "gap_eV": {"r²SCAN+rVV10": 0.73, "HSE06-D3(BJ)": 1.1}, "band_edges_from_the_vacuum_eV": {"r²SCAN+rVV10": {"highest_filled": -7.09, "lowest_empty": -6.36}, "HSE06-D3(BJ)": {"highest_filled": -7.42, "lowest_empty": -6.32}}, "dipole_e_Å": -1.36}, {"state": "the leaving gas", "is": "a molecule of SiF₄", "lengths_Å": {"Si53–F84": 1.56}, "bonded_neighbours_Å": {"Si53": "F83 1.56, F84 1.56, F81 1.56, F77 1.56", "F84": "Si53 1.56"}, "loewdin_charges_e": {"Si53": 2.19, "F84": -0.47, "mean of all atoms": 0.06}, "homo_lumo_gap_eV": {"r²SCAN+rVV10": 10.51, "HSE06-D3(BJ)": 11.53}}]}, "structures": {"about": "Positions in Å of the reacting groups and the atoms that hold them, with the vacuum along +z. The minima and saddles are r²SCAN+rVV10's. The slab is periodic in its plane, so two bonded atoms may be printed a cell apart.", "the path's start": "Ge33 13.87 5.53 12.56; Si37 8.21 5.54 12.31; Ge38 11.03 8.22 12.50; Si40 11.14 2.79 12.56; Ge45 9.50 4.15 13.74; Ge46 12.51 6.96 13.99; Ge52 7.72 3.32 15.18; Si53 12.20 5.59 15.88; Ge54 13.41 8.95 15.06; F77 11.89 4.06 15.56; F81 13.70 5.54 16.41; F83 11.29 6.08 17.05; F84 10.07 5.58 14.71", "the saddle": "Ge33 13.77 5.56 12.64; Si37 8.26 5.57 12.33; Ge38 11.09 8.24 12.48; Si40 11.18 2.74 12.53; Ge45 9.43 3.98 13.65; Ge46 12.28 6.84 14.11; Ge52 7.65 3.23 15.15; Si53 11.24 5.53 16.18; Ge54 13.34 8.83 15.06; F77 12.24 4.35 15.80; F81 11.85 6.74 17.00; F83 10.37 4.87 17.32; F84 9.96 5.39 15.07", "the path's end": "Ge33 13.77 5.46 12.60; Si37 8.35 5.58 12.38; Ge38 11.02 8.26 12.39; Si40 11.13 2.80 12.57; Ge45 9.95 4.52 13.86; Ge46 12.04 6.64 13.92; Ge52 7.97 3.50 15.13; Si53 11.80 4.17 17.28; Ge54 13.15 8.66 15.08; F77 11.31 3.01 16.35; F81 12.93 4.97 16.53; F83 12.28 3.64 18.66; F84 10.60 5.15 17.48"}, "run_times": ["r²SCAN+rVV10 relaxation, with the learned potential PET-MAD choosing the steps, 13 runs (79 to 84 atoms): 41 to 383 s each on 16 vCPUs (AMD EPYC, Intel Xeon).", "r²SCAN+rVV10 single point, with a search for lower electronic states, 18 runs (79 to 84 atoms): 64 to 696 s each on 16 vCPUs (AMD EPYC, Intel Xeon).", "search for the lowest product with the learned potential PET-MAD and D3(BJ), 3 runs (82 to 84 atoms): 182 to 276 s each on 16 vCPUs (AMD EPYC, Intel Xeon).", "r²SCAN+rVV10 relaxation of a molecule in the DFT code, with the learned potential PET-MAD choosing the steps, 3 runs (2 to 5 atoms): 16 to 25 s each on 8 vCPUs (AMD EPYC).", "r²SCAN+rVV10 single point of a molecule in the DFT code, with a search for lower electronic states, 3 runs (2 to 5 atoms): 18 to 40 s each on 8 vCPUs (AMD EPYC, Intel Xeon).", "relaxations with the learned potential PET-MAD and D3(BJ) (84 atoms): 148 s on 8 vCPUs (Intel Xeon).", "search for the step's paths with the learned potential PET-MAD and D3(BJ) (84 atoms): 466 s on 16 vCPUs (AMD EPYC).", "starts for a second search with the learned potential PET-MAD and D3(BJ) (84 atoms): 310 s on 8 vCPUs (AMD EPYC).", "searches for saddles and their ends with a learned potential, and not DFT (84 atoms): 23 s on one shared H100.", "single points on a second search's paths with the learned potential PET-MAD and D3(BJ) (84 atoms): 51 s on 4 vCPUs (Intel Xeon).", "r²SCAN+rVV10 search for saddles and their ends in the DFT code, with the learned potential PET-MAD choosing the steps (84 atoms): 3,757 s on 16 vCPUs (Intel Xeon).", "first guesses at the step's saddles with the learned potential PET-MAD and D3(BJ) (84 atoms): 201 s on 16 vCPUs (AMD EPYC).", "relaxations with a learned potential, and not DFT (79 atoms): 5 s on one shared H100.", "checks of the proposed structures with the learned potential PET-MAD and D3(BJ) (84 atoms): 29 s on 8 vCPUs (AMD EPYC).", "rev-vdW-DF2 single point of a molecule in the DFT code, with a search for lower electronic states (5 atoms): 17 s on 8 vCPUs (AMD EPYC).", "RPBE single point of a molecule in the DFT code, with a search for lower electronic states (5 atoms): 10 s on 8 vCPUs (AMD EPYC).", "HSE06-D3(BJ) single point of a molecule in the DFT code, with a search for lower electronic states (5 atoms): 16 s on 8 vCPUs (AMD EPYC).", "rev-vdW-DF2 single point, with a search for lower electronic states (84 atoms): 68 s on 16 vCPUs (AMD EPYC).", "RPBE single point, with a search for lower electronic states (84 atoms): 77 s on 16 vCPUs (AMD EPYC).", "HSE06-D3(BJ) single point, with a search for lower electronic states (84 atoms): 19 s on one H200.", "rev-vdW-DF2 single points on 3 structures in the DFT code, with a search for lower electronic states (84 atoms): 518 s on 16 vCPUs (Intel Xeon).", "RPBE single points on 3 structures in the DFT code, with a search for lower electronic states (84 atoms): 182 s on 16 vCPUs (AMD EPYC).", "HSE06-D3(BJ) single points on 3 structures in the DFT code, with a search for lower electronic states (84 atoms): 1,707 s on 16 vCPUs (AMD EPYC).", "r²SCAN+rVV10 force constants by finite differences in the DFT code, 4 runs (79 to 84 atoms): 584 to 1,828 s each on 16 vCPUs (AMD EPYC, Intel Xeon).", "r²SCAN+rVV10 force constants by finite differences in the DFT code (5 atoms): 86 s on 8 vCPUs (AMD EPYC).", "single points of a molecule or a capped cluster in HSE06-D3(BJ), ωB97M-V, r²SCAN+rVV10, in a triple-zeta basis, in the DFT code, 3 runs (34 atoms): 43 to 63 s each on 16 vCPUs (AMD EPYC, Intel Xeon).", "single points of a molecule or a capped cluster in HSE06-D3(BJ), ωB97M-V, r²SCAN+rVV10, in a triple-zeta basis, in the DFT code, 2 runs (5 to 29 atoms): 4 to 108 s each on 8 vCPUs (AMD EPYC, AMD EPYC 9755)."]}